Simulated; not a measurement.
{"series": "Al on In in InP", "what_changes": "the dopant's concentration, and with it the shape of its ordered array", "about": "These values are gathered from the members' own records, and the series may have further members that aren't given here. A pair of members is compared in the methods that have both. The methods disagree on it if two put it in opposite orders, each by more than any stated margin, and it's otherwise too close to tell if one is within that margin. Signs are counted likewise. A percentage is null where the mean size is within the margin. Agreement between methods doesn't show that they're right.", "quantities": [{"quantity": "free electrons for each dopant, with holes negative", "methods_and_checks": ["Plane-wave PAW calculations in VASP 6.6.1 (our patched build) of ordered supercells with the undoped lattice, on r²SCAN's structures (with rVV10 in a layered host), with no spin–orbit coupling. Our own script unfolds their bands onto the host's."], "members": [{"member": "1.56% of the In sites (3.1×10²⁰ cm⁻³)", "r²SCAN": 0.0, "TASK": 0.0, "LAK": 0.0}, {"member": "3.12% of the In sites (6.1×10²⁰ cm⁻³)", "HSE06": 0.0, "r²SCAN": 0.0, "TASK": 0.0, "LAK": 0.0}, {"member": "6.25% of the In sites (1.2×10²¹ cm⁻³)", "HSE06": 0.0, "r²SCAN": 0.0, "TASK": 0.0, "LAK": 0.0}], "agreement": {"margin": 0.15, "all methods": {"on_each_member's_sign": {"agree": 0, "disagree": 0, "too_close_to_tell": 3}, "on_each_pair's_order": {"agree": 0, "disagree": 0, "too_close_to_tell": 3}}, "TASK against r²SCAN": {"on_each_member's_sign": {"agree": 0, "disagree": 0, "too_close_to_tell": 3}, "on_each_pair's_order": {"agree": 0, "disagree": 0, "too_close_to_tell": 3}, "mean_difference": 0.0, "mean_absolute_difference_as_percent_of_the_mean_size": null, "mean_absolute_difference_in_changes_between_members_as_percent_of_their_mean_size": null}, "LAK against r²SCAN": {"on_each_member's_sign": {"agree": 0, "disagree": 0, "too_close_to_tell": 3}, "on_each_pair's_order": {"agree": 0, "disagree": 0, "too_close_to_tell": 3}, "mean_difference": 0.0, "mean_absolute_difference_as_percent_of_the_mean_size": null, "mean_absolute_difference_in_changes_between_members_as_percent_of_their_mean_size": null}, "HSE06 against r²SCAN": {"on_each_member's_sign": {"agree": 0, "disagree": 0, "too_close_to_tell": 2}, "on_each_pair's_order": {"agree": 0, "disagree": 0, "too_close_to_tell": 1}, "mean_difference": 0.0, "mean_absolute_difference_as_percent_of_the_mean_size": null, "mean_absolute_difference_in_changes_between_members_as_percent_of_their_mean_size": null}}}, {"quantity": "the gap between the cell's own filled and empty bands, at the undoped lattice, in eV", "methods_and_checks": ["Plane-wave PAW calculations in VASP 6.6.1 (our patched build) of ordered supercells with the undoped lattice, on r²SCAN's structures (with rVV10 in a layered host), with no spin–orbit coupling. Our own script unfolds their bands onto the host's. It's over the k-points that were run, and counts the dopant's own bands. It's negative where they overlap, and isn't given where the carriers are clearly free or a band is partly filled. "], "members": [{"member": "1.56% of the In sites (3.1×10²⁰ cm⁻³)", "r²SCAN": 1.09, "TASK": 1.832, "LAK": 1.61}, {"member": "3.12% of the In sites (6.1×10²⁰ cm⁻³)", "HSE06": 1.422, "r²SCAN": 1.107, "TASK": 1.853, "LAK": 1.623}, {"member": "6.25% of the In sites (1.2×10²¹ cm⁻³)", "HSE06": 1.448, "r²SCAN": 1.14, "TASK": 1.892, "LAK": 1.65}], "agreement": {"margin": 0.01, "all methods": {"on_each_member's_sign": {"agree": 3, "disagree": 0}, "on_each_pair's_order": {"agree": 3, "disagree": 0}}, "TASK against r²SCAN": {"on_each_member's_sign": {"agree": 3, "disagree": 0}, "on_each_pair's_order": {"agree": 3, "disagree": 0}, "mean_difference": 0.747, "mean_absolute_difference_as_percent_of_the_mean_size": 67.1, "mean_absolute_difference_in_changes_between_members_as_percent_of_their_mean_size": 20.0}, "LAK against r²SCAN": {"on_each_member's_sign": {"agree": 3, "disagree": 0}, "on_each_pair's_order": {"agree": 3, "disagree": 0}, "mean_difference": 0.515, "mean_absolute_difference_as_percent_of_the_mean_size": 46.3, "mean_absolute_difference_in_changes_between_members_as_percent_of_their_mean_size": 20.0}, "HSE06 against r²SCAN": {"on_each_member's_sign": {"agree": 2, "disagree": 0}, "on_each_pair's_order": {"agree": 1, "disagree": 0}, "mean_difference": 0.311, "mean_absolute_difference_as_percent_of_the_mean_size": 27.7, "mean_absolute_difference_in_changes_between_members_as_percent_of_their_mean_size": 21.2}}}, {"quantity": "the change in the gap between the host's band edges, at the undoped lattice, in eV", "methods_and_checks": ["Plane-wave PAW calculations in VASP 6.6.1 (our patched build) of ordered supercells with the undoped lattice, on r²SCAN's structures (with rVV10 in a layered host), with no spin–orbit coupling. Our own script unfolds their bands onto the host's. None of these functionals has the carriers' dynamical screening, which narrows a real doped crystal's gap, and only the hybrid has part of their exchange. The gap's narrowing by carriers missed our check: for Si in β-Ga₂O₃ and Zn in GaAs, HSE06 gave only about 12% of that inferred from measurements, and the meta-GGAs about 5%. For 11 isovalent dopants in tetrahedral hosts and In₂O₃, HSE06's change of gap, with the lattice free, always had the measured sign, and a median error of 0.02 eV, or 18% (15 to 34% in the meta-GGAs). It missed our check on the differences between one host's dopants. The array's shape matters. For 147 dopants in two shapes of cell, scaled to one concentration, r²SCAN's change of gap differed by a median of 0.012 eV (28% of it), and for one in ten by over 0.04 eV, or more than its own size. The edges are the host's own, at Γ and at Γ, and each is the mean of any states that the dopant splits, at one k-point of the cell. Its own states, a split-off one or another valley may lie further into the gap."], "members": [{"member": "1.56% of the In sites (3.1×10²⁰ cm⁻³)", "r²SCAN": 0.015, "TASK": 0.018, "LAK": 0.011}, {"member": "3.12% of the In sites (6.1×10²⁰ cm⁻³)", "HSE06": 0.029, "r²SCAN": 0.031, "TASK": 0.039, "LAK": 0.025}, {"member": "6.25% of the In sites (1.2×10²¹ cm⁻³)", "HSE06": 0.059, "r²SCAN": 0.064, "TASK": 0.078, "LAK": 0.051}], "agreement": {"margin": 0.01, "all methods": {"on_each_member's_sign": {"agree": 3, "disagree": 0}, "on_each_pair's_order": {"agree": 3, "disagree": 0}}, "TASK against r²SCAN": {"on_each_member's_sign": {"agree": 3, "disagree": 0}, "on_each_pair's_order": {"agree": 3, "disagree": 0}, "mean_difference": 0.00833, "mean_absolute_difference_as_percent_of_the_mean_size": 22.7, "mean_absolute_difference_in_changes_between_members_as_percent_of_their_mean_size": 22.4}, "LAK against r²SCAN": {"on_each_member's_sign": {"agree": 3, "disagree": 0}, "on_each_pair's_order": {"agree": 3, "disagree": 0}, "mean_difference": -0.00767, "mean_absolute_difference_as_percent_of_the_mean_size": 20.9, "mean_absolute_difference_in_changes_between_members_as_percent_of_their_mean_size": 18.4}, "HSE06 against r²SCAN": {"on_each_member's_sign": {"agree": 2, "disagree": 0}, "on_each_pair's_order": {"agree": 1, "disagree": 0}, "mean_difference": -0.0035, "mean_absolute_difference_as_percent_of_the_mean_size": 7.4, "mean_absolute_difference_in_changes_between_members_as_percent_of_their_mean_size": 9.1}}}, {"quantity": "the change in the gap once the lattice is free, in eV", "methods_and_checks": ["Plane-wave PAW calculations in VASP 6.6.1 (our patched build) of ordered supercells with the undoped lattice, on r²SCAN's structures (with rVV10 in a layered host), with no spin–orbit coupling. Our own script unfolds their bands onto the host's. None of these functionals has the carriers' dynamical screening, which narrows a real doped crystal's gap, and only the hybrid has part of their exchange. The gap's narrowing by carriers missed our check: for Si in β-Ga₂O₃ and Zn in GaAs, HSE06 gave only about 12% of that inferred from measurements, and the meta-GGAs about 5%. For 11 isovalent dopants in tetrahedral hosts and In₂O₃, HSE06's change of gap, with the lattice free, always had the measured sign, and a median error of 0.02 eV, or 18% (15 to 34% in the meta-GGAs). It missed our check on the differences between one host's dopants. The array's shape matters. For 147 dopants in two shapes of cell, scaled to one concentration, r²SCAN's change of gap differed by a median of 0.012 eV (28% of it), and for one in ten by over 0.04 eV, or more than its own size. The edges are the host's own, at Γ and at Γ, and each is the mean of any states that the dopant splits, at one k-point of the cell. Its own states, a split-off one or another valley may lie further into the gap. To that is added the undoped host's change of gap, in r²SCAN, under the strain that would free the doped cell."], "members": [{"member": "1.56% of the In sites (3.1×10²⁰ cm⁻³)", "r²SCAN": 0.036, "TASK": 0.039, "LAK": 0.032}, {"member": "3.12% of the In sites (6.1×10²⁰ cm⁻³)", "HSE06": 0.071, "r²SCAN": 0.074, "TASK": 0.081, "LAK": 0.067}, {"member": "6.25% of the In sites (1.2×10²¹ cm⁻³)", "HSE06": 0.144, "r²SCAN": 0.149, "TASK": 0.163, "LAK": 0.136}], "agreement": {"margin": 0.01, "all methods": {"on_each_member's_sign": {"agree": 3, "disagree": 0}, "on_each_pair's_order": {"agree": 3, "disagree": 0}}, "TASK against r²SCAN": {"on_each_member's_sign": {"agree": 3, "disagree": 0}, "on_each_pair's_order": {"agree": 3, "disagree": 0}, "mean_difference": 0.008, "mean_absolute_difference_as_percent_of_the_mean_size": 9.3, "mean_absolute_difference_in_changes_between_members_as_percent_of_their_mean_size": 9.7}, "LAK against r²SCAN": {"on_each_member's_sign": {"agree": 3, "disagree": 0}, "on_each_pair's_order": {"agree": 3, "disagree": 0}, "mean_difference": -0.008, "mean_absolute_difference_as_percent_of_the_mean_size": 9.3, "mean_absolute_difference_in_changes_between_members_as_percent_of_their_mean_size": 8.0}, "HSE06 against r²SCAN": {"on_each_member's_sign": {"agree": 2, "disagree": 0}, "on_each_pair's_order": {"agree": 1, "disagree": 0}, "mean_difference": -0.004, "mean_absolute_difference_as_percent_of_the_mean_size": 3.6, "mean_absolute_difference_in_changes_between_members_as_percent_of_their_mean_size": 2.7}}}, {"quantity": "the lattice's mean linear strain over the dopants' density, in Å³", "methods_and_checks": ["r²SCAN in VASP 6.6.1 (our patched build): the stress of an ordered supercell, relaxed at the undoped lattice, over the host's stiffness. Against measured lattices, for 17 dopants in Si, Ge, diamond, GaAs, GaSb and two oxides, the median error in the strain over the dopants' density was 0.25 Å³, or 9%, with every sign right, which passed our check. In those oxides, Nb's in SrTiO₃ was 1% too large, and Sn's in In₂O₃ 37% too small. It has no layered host."], "members": [{"member": "1.56% of the In sites (3.1×10²⁰ cm⁻³)", "r²SCAN": -3.91}, {"member": "3.12% of the In sites (6.1×10²⁰ cm⁻³)", "r²SCAN": -3.95}, {"member": "6.25% of the In sites (1.2×10²¹ cm⁻³)", "r²SCAN": -3.95}]}]}